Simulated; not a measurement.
{"formula": "Zn0.625Pt0.375O", "space_group": "P6_3mc", "property": "random alloy", "of": {"alloy": "Zn1-xPtxO", "x": 0.375}, "method": {"name": "r²SCAN on a special quasirandom cell of 64 atoms, at 0 K and without the entropy of mixing; the gap is HSE06's without spin–orbit coupling, from that cell's highest filled level to its lowest empty one", "program": "The DFT code, and icet 4.0 for the arrangement", "known_error": "In our tests on nine compounds of Pd, Pt or Ir without moments, none an oxide, fluoride or chloride, HSE06 missed the measured gap by 0.3 eV on average, either way."}, "notes": ["The gap is that of one small arrangement, whose outermost levels may lie on a few atoms, so it can differ in a larger cell.", "Spin–orbit coupling is left out, which may narrow the gap.", "The distances are means over each shared site's 4 nearest atoms in the structure that is given, and leave out any bond that the cell has formed since.", "The formation energy is relative to hcp Zn, fcc Pt and O₂ molecules."], "caution": "Some of these results are doubtful; see the notes after them.", "structure": {"cell": {"a": 3.194, "c": 5.528}, "sites": [[{"Zn": 0.625, "Pt": 0.375}, "2b", "1/3", "2/3", 0], ["O", "2b", "1/3", "2/3", 0.3362]], "relaxed_in": "r²SCAN", "starting_structure": "one between the relaxed ZnO and PtO, both begun in the structure of ZnO, which is a measured one from the Crystallography Open Database"}, "values": {"band_gap_eV": 0.9, "mixing_energy_meV_per_atom": -31.0, "interaction_parameter_eV_per_shared_site": -0.265, "formation_energy_eV_per_atom": -0.981, "net_spin_moment_μB_per_atom": 0.0, "density_g_per_cm3": 8.88, "volume_Å3_per_atom": 12.16, "volume_above_vegards_law_percent": 0.7, "mean_lengths_of_the_given_structures_bonds_Å": {"Zn–O": 2.06, "Pt–O": 2.25}}, "ground_state": {"method": "r²SCAN", "program": "dft", "energy_above_hull_meV_per_atom": 239}, "notes_on_the_results": {"notes": ["The cell didn't keep the structure that is given, since its atoms moved up to 1.5 Å from their sites, the atoms of one kind of site moved 0.52 Å together and it was strained by 6%, so its values are those of a distorted form.", "PtO keeps this space group, but differs much from ZnO in its atoms' places or its cell's shape, and the mixing energy and Vegard's law are taken from that form.", "By a learned potential, PtO would distort in this structure and gain 281 meV per atom. Its energy and volume leave that out, while the alloy's cell was free to distort, so the mixing energy may be too low, and the departure from Vegard's law may be the distortion's.", "Among measured and predicted phases the hull is of ZnO (P6_3mc), ZnPt3O6 (Cmmm) and Pt, and lies 270 meV per atom below those end members.", "Neither end member was found to have moments, and the cell was started with parallel spins on Pt. Another cell, which was started without spin, gave a mixing energy of −3.6 meV per atom, at x = 0.375. No other start was tried, so a lower state may exist.", "The cell ended with next to no moment.", "The structure is the supercell's average, in ZnO's symmetry, and the atoms lie up to 1.47 Å from its sites. A learned potential took the relaxation's first steps, and DFT finished it."]}, "run_times": {"this_property": ["r²SCAN single point, 2 runs (4 atoms): 5 s (1,008 k-points) and 6 s (245 k-points, spin-polarised) on 4 vCPUs (Intel Xeon).", "r²SCAN relaxation (4 atoms, 245 k-points, 4 steps): 5 s on 4 vCPUs (Intel Xeon).", "r²SCAN single point with band energies, 2 runs (4 atoms, 245 k-points): 4 s (bands at 3 k-points) and 6 s (bands at 125 k-points) on 4 vCPUs (Intel Xeon).", "The learned potential PET-MAD, first guess at the structure, which DFT may not use (4 atoms): 17 s on 4 vCPUs (AMD EPYC).", "r²SCAN single point, 10 runs: from 5 s (4 atoms, 400 k-points, spin-polarised, light settings) to 11 s (8 atoms, 200 k-points, spin-polarised, light settings) on 4 vCPUs (AMD EPYC), summing to 74 s.", "r²SCAN single point, 2 runs (64 atoms): 3.7 min (5×5×5 k-mesh) and 4.0 min (150 k-points) on 16 vCPUs (AMD EPYC).", "r²SCAN relaxation, 3 runs (4 atoms): from 8 s (400 k-points, 4 steps) to 11 s (320 k-points, 10 steps) on 4 vCPUs (AMD EPYC), summing to 29 s.", "r²SCAN relaxation, 4 runs: from 14 s (4 atoms, 5,290 k-points, 6 steps) to 11 min (64 atoms, 4×4×4 k-mesh, spin-polarised, 7 steps) on 16 vCPUs (AMD EPYC), summing to 24 min.", "r²SCAN single point with band energies (4 atoms, 1,176 k-points, bands at 356 k-points): 13 s on 4 vCPUs (AMD EPYC).", "r²SCAN single point with band energies, 2 runs (64 atoms, 36 k-points): 91 s (bands at 30 k-points) and 3.3 min (bands at 125 k-points) on 16 vCPUs (AMD EPYC).", "The learned potential PET-OMat, relaxations of the shaken end members, with the choice of their supercell (64 atoms): 3.1 min on 4 vCPUs (AMD EPYC).", "icet and the learned potential PET-OMat, search for a special quasirandom structure, and its relaxation to start DFT from (64 atoms): 3.1 min on 4 vCPUs (AMD EPYC).", "r²SCAN relaxation, unconverged, 9 runs (64 atoms, 4×4×4 k-mesh): from 3.5 min (6 steps) to 18 min (spin-polarised, 8 steps) on 16 vCPUs (AMD EPYC), summing to 85 min.", "HSE06 single point with band energies (64 atoms, 12 k-points, bands at 2 k-points): 1.8 min on 32 vCPUs (AMD EPYC).", "HSE06 single point (64 atoms, 12 k-points): 88 s on 32 vCPUs (AMD EPYC).", "Together these used 35 vCPU-hours.", "Its runs, timed or not, include those on its pure end members."]}}